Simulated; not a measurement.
{"formula": "Hf2NiN", "space_group": "Cmcm", "property": "Bader charges", "method": {"name": "r²SCAN, with Bader's analysis of the density", "program": "our DFT code", "known_error": "In our tests on over 100 crystals, our DFT code's and VASP's mean charges of an element differed by 0.01 e in the median, and by about 0.3 e at most, in perchlorates, where our DFT code's match a calculation with all the electrons."}, "notes": ["Sites are numbered by element in the order of the structure's list, and are given only where an element's atoms differ by 0.05 e or more.", "A Bader charge is not an oxidation state: in a salt it's usually smaller, and in an alloy it also counts how the atoms share the space.", "Our own script averages the atoms' charges, and gives any maximum of the density on a bond between two like atoms of a non-metal or metalloid to those atoms.", "Electrons between the atoms, as in an electride, count as an atom's unless the density has a maximum there.", "The values leave out spin–orbit coupling."], "structure": {"cell": {"a": 3.314, "b": 19.733, "c": 3.39}, "sites": [["Hf", "4c", 0, 0.0831, 0.25], ["Hf", "4c", 0, 0.3052, 0.25], ["Ni", "4c", 0, 0.4573, 0.25], ["N", "4c", 0, 0.1949, 0.25]], "relaxed_in": "r²SCAN", "starting_structure": "a calculated one from the Alexandria database"}, "values": {"mean_charges_e": {"Hf": 1.7, "Ni": -1.4, "N": -2.01}, "charges_of_unlike_sites_e": {"Hf1": 1.53, "Hf2": 1.87}, "mean_basin_volumes_Å3": {"Hf": 13.0, "Ni": 16.5, "N": 12.9}}, "ground_state": {"method": "r²SCAN", "program": "our DFT code", "energy_above_hull_meV_per_atom": 74, "magnetic_order": "none"}, "run_times": {"this_property": ["Our DFT code, r²SCAN single point with Bader charges (8 atoms, 810 k-points): 70 s on 4 vCPUs (Intel Xeon)."]}}